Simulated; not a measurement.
{"formula": "Li3Al(BO3)2", "space_group": "P-1", "property": "orbital make-up of the electronic states", "method": {"name": "r²SCAN, with Löwdin's projections of the states", "program": "our DFT code", "known_error": "In our tests on 61 crystals, our DFT code and VASP agreed within 0.05 eV on a centre and 1 point on a share nine times in ten, but another choice of orbitals often changes a share by 10 to 60% of itself, and typically moves a centre by 0.1 eV, or by 0.3 for an early metal's d and 0.7 for a metal's p."}, "notes": ["Our DFT code projects the states on free atoms' orbitals, made orthogonal by Löwdin's method, and our own script averages over energy, so counts and shares are approximate.", "A shell's centre is the mean energy of the middle 80% of its filled states, over all its element's atoms, and its marks are the means around their 10% and 90% points. Its count includes its share of the bonds, so a formally empty shell has one too.", "What a shell has below the lowest energy that is counted, as in the 2s bands of N, O and F, is left out, so its count can be short.", "Energies are from the valence-band top, and states are counted down to −12 eV. A shell may have gaps between its marks, so its centre is a mean and needn't be a level. Weight in a distant band can pull a mark far out, and the centre too.", "The shares of the highest filled and the lowest empty state are means over any states that are degenerate with them. Those within 0.3 eV can differ, since a flatter band nearby can outweigh that state.", "The remaining notes are on the crystal's structure and ground state.", "The gap in r²SCAN is typically 20 to 30% too narrow, by our tests."], "caution": "Some of these results are doubtful; see the notes after them.", "structure": {"cell": {"a": 4.871, "b": 6.159, "c": 7.879, "alpha": 74.61, "beta": 89.29, "gamma": 89.49}, "sites": [["Li", "2i", 0.1682, 0.2626, 0.3892], ["Li", "2i", 0.1765, 0.9687, 0.7385], ["Li", "2i", 0.3192, 0.1037, 0.0716], ["Al", "2i", 0.3508, 0.4471, 0.7278], ["B", "2i", 0.1642, 0.6732, 0.0901], ["B", "2i", 0.3414, 0.8215, 0.4301], ["O", "2i", 0.1208, 0.3377, 0.8978], ["O", "2i", 0.2085, 0.9904, 0.3192], ["O", "2i", 0.2266, 0.7059, 0.592], ["O", "2i", 0.2924, 0.8366, 0.9681], ["O", "2i", 0.3103, 0.5139, 0.2167], ["O", "2i", 0.3882, 0.2419, 0.6045]], "relaxed_in": "r²SCAN", "starting_structure": "a measured one from the Crystallography Open Database"}, "values": {"filled_shells": {"Al 3p": {"electrons_per_atom": 0.7, "centre_eV": -4.33, "lower_mark_eV": -6.3, "upper_mark_eV": -1.7}, "B 2p": {"electrons_per_atom": 1.1, "centre_eV": -4.38, "lower_mark_eV": -5.8, "upper_mark_eV": -2.4}, "O 2p": {"electrons_per_atom": 5.1, "centre_eV": -2.74, "lower_mark_eV": -5.9, "upper_mark_eV": -0.5}}, "shares_within_0.3_eV_of_the_valence_band_top_percent": {"O 2p": 97, "B 2p": 1, "the rest": 2}, "shares_within_0.3_eV_of_the_conduction_band_bottom_percent": {"O 2p": 3, "Al 3p": 2, "B 2p": 1, "the rest": 93}, "shares_of_the_highest_filled_state_percent": {"O 2p": 97, "B 2p": 1, "the rest": 2}, "shares_of_the_lowest_empty_state_percent": {"O 2p": 1, "Al 3p": 1, "B 2p": 1, "the rest": 97}}, "ground_state": {"method": "r²SCAN", "program": "our DFT code", "energy_above_hull_meV_per_atom": 16, "magnetic_order": "none"}, "notes_on_the_results": {"notes": ["The rest of the states lies in shells that aren't named, such as most elements' outer s, or in no orbital, as between the atoms. At the conduction-band bottom it is so large that the named shells are a poor description. Most metals' empty p shells aren't projected on, so their neighbours' counts and shares take in part of that weight.", "The remaining notes are on the crystal's structure and ground state.", "Learned potentials relaxed some other structures of this formula and put them higher, and DFT didn't calculate them, so one may still be lower."]}, "run_times": {"this_property": ["Our DFT code, r²SCAN single point with density of states (24 atoms, 100 k-points, 960-point k-mesh for the density of states): 42 s on 16 vCPUs (AMD EPYC)."]}}